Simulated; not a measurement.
{"formula": "Li4Y3PaSe8", "space_group": "R-3m", "property": "electric field gradients and quadrupole couplings", "method": {"name": "r²SCAN", "program": "dft", "known_error": "These runs use the DFT code's usual PAW data, as the ground state did."}, "notes": ["The gradients are for atoms at rest. Vzz is the tensor's principal value of largest size. A coupling is the size of eQVzz/h, for the isotope's tabulated quadrupole moment Q (Stone, IAEA, INDC(NDS)-0833, 2021). A site's number counts its element's sites in the structure's order.", "Spin–orbit coupling is left out, which can move the gradients at and beside Pa. In our tests it moved some heavy elements' by next to nothing, and Bi's in Bi₂Se₃ by over half.", "The remaining notes are on the crystal's structure and ground state.", "Few compounds of Pa have been made, so a missing competing phase is likelier than usual.", "A partly filled 5f shell has several states in r²SCAN, and a calculation can end in one that is up to 0.1 eV per atom above the lowest, with another gap and another ranking of the magnetic orders.", "r²SCAN can give a metal moments that are too large, or that the real one lacks, and can choose the wrong order."], "caution": "Some of these results are doubtful; see the notes after them.", "values": {"sites": {"Li1": {"Vzz_1e21_V_per_m2": 0.01}, "Li2": {"Vzz_1e21_V_per_m2": -0.02}, "Y": {"Vzz_1e21_V_per_m2": -0.71, "asymmetry": 0.76}, "Pa": {"Vzz_1e21_V_per_m2": null}, "Se1": {"Vzz_1e21_V_per_m2": -0.28, "asymmetry": 0.14}, "Se2": {"Vzz_1e21_V_per_m2": -2.38, "asymmetry": 0.36}}}, "structure": {"cell": {"a": 8.142, "c": 19.526}, "sites": [["Li", "3a", 0, 0, 0], ["Li", "9e", 0.5, 0, 0], ["Y", "9d", 0.5, 0, 0.5], ["Pa", "3b", 0, 0, 0.5], ["Se", "6c", 0, 0, 0.2508], ["Se", "18h", 0.168, 0.832, 0.5853]], "relaxed_in": "r²SCAN", "starting_structure": "a calculated one from the Alexandria database"}, "ground_state": {"method": "r²SCAN", "program": "dft", "energy_above_hull_meV_per_atom": 27, "magnetic_order": "antiferromagnetic"}, "notes_on_the_results": {"notes": ["In 10²¹ V/m², Vzz comes out as +9.81 (asymmetry 0.20) at Pa. That isn't given as a value, since the f shell may be partly filled, and this calculation can't be relied on for which of its orbitals are filled.", "At Y, Se1 and Se2, a coarser mesh of k-points may change the gradient by up to a quarter, or by 0.04 × 10²¹ V/m² where it is small.", "At Li1 the asymmetry comes out as 0.14, with Vzz at 38° to its shortest bond (to Se), and 7Li's coupling and highest NQR line as 0.0096 and 0.0048 MHz. Only Vzz is given as a value, and it shows only that the gradient is near zero, since in a metal so small a one may be mostly the k-mesh's noise.", "At Li2 the asymmetry comes out as 0.79, and 7Li's coupling and highest NQR line as 0.015 and 0.008 MHz. Only Vzz is given as a value, and it shows only that the gradient is near zero, since in a metal so small a one may be mostly the k-mesh's noise.", "The gradients are those of the magnetic state, whose order, uneven filling of the orbitals or slight distortion can give a site a gradient or an asymmetry that the structure's symmetry forbids. Where it makes a site's atoms differ, the largest is given. Vzz runs from −0.015 to +0.012 at Li2, from −0.71 to +0.50 at Y and from −2.38 to −2.14 at Se2. An NQR line leaves out the hyperfine field of that order, which would split it.", "The remaining notes are on the crystal's structure and ground state.", "The ground state's moments on protactinium are the spins alone, without the orbital moments that spin–orbit coupling brings. The real moments on protactinium, and their order, may be quite different, or they may vanish.", "The ground state's Fermi level lies about 0.5 eV above a gap of about 1.9 eV, with 4 electrons between them for every 32 atoms. r²SCAN puts the filled 5f levels of protactinium too high and the empty ones too low, which can close a gap."]}, "run_times": {"this_property": ["r²SCAN single point with electric field gradients (32 atoms, 160 k-points, spin-polarised): 4.9 min on 16 vCPUs (Intel Xeon).", "r²SCAN single point with electric field gradients on a coarser k-mesh as a check (32 atoms, 75 k-points, spin-polarised): 3.0 min on 16 vCPUs (Intel Xeon).", "Together these used 2.1 vCPU-hours."]}}